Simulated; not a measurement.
{"formula": "NiAuSn", "space_group": "Pnma", "property": "Mössbauer parameters", "of": {"nucleus": "197Au"}, "method": {"name": "r²SCAN", "program": "dft", "known_error": "Those of linear gold(I) were 11 to 38% too small, and those of square-planar gold(III) up to 1.9 mm/s off, most of all where the measured one is near zero."}, "notes": ["Spin–orbit coupling is left out, which can move the gradients at and beside Au and Sn. In our tests it moved some heavy elements' by next to nothing, and Bi's in Bi₂Se₃ by over half.", "The line was fitted to shifts from −1.47 to +2.45 mm/s, so one outside that range may be further off."], "values": {"sites": {"Au": {"isomer_shift_mm_per_s": null, "quadrupole_splitting_mm_per_s": -2.91, "Vzz_1e21_V_per_m2": -25.1, "asymmetry": 0.76, "Vzz_axis": "towards a neighbouring Ni"}}}, "structure": {"cell": {"a": 8.438, "b": 4.083, "c": 6.123}, "sites": [["Ni", "4c", 0.1062, 0.25, 0.0049], ["Au", "4c", 0.3866, 0.25, 0.7981], ["Sn", "4c", 0.3556, 0.25, 0.2503]], "relaxed_in": "r²SCAN", "starting_structure": "a calculated one from the Alexandria database"}, "ground_state": {"method": "r²SCAN", "program": "dft", "energy_above_hull_meV_per_atom": 6, "magnetic_order": "none"}, "notes_on_the_results": {"notes": ["The parameters are for atoms at rest. Velocities are for the γ ray of 77.3 keV. The splitting has the sign of eQVzz, for the ground level's tabulated quadrupole moment Q of +547 mb (Stone, IAEA, INDC(NDS)-0833, 2021).", "At Au the isomer shift comes out as +2.50 mm/s.", "By Löwdin's projections in the DFT code, Au's d orbitals hold 9.66 electrons, and dxy + dx²−y² − (dxz + dyz)/2 − dz² is +0.04, with z along the axis of Vzz. These counts move charge from anions to cations, so they compare only between sites with like neighbours, and to about 0.03 electron. A positive imbalance makes Vzz more positive, but uneven p orbitals, which aren't counted, often outweigh it.", "The isomer shift is against a source in Pt, from the density at the nucleus by a straight line that is fitted to the measured shifts of 12 sites. It misses those by nearly a fifth of their range, so the shift isn't given as a value."]}, "run_times": {"this_property": ["r²SCAN single point with electric field gradients (12 atoms, 924 k-points): 2.2 min on 4 vCPUs (Intel Xeon).", "r²SCAN single point with electric field gradients on a coarser k-mesh as a check (12 atoms, 420 k-points): 40 s on 4 vCPUs (Intel Xeon).", "r²SCAN single point (12 atoms, 420 k-points): 54 s on 4 vCPUs (AMD EPYC).", "Together these used 15 vCPU-minutes."]}}